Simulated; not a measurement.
{"formula": "IrPS", "space_group": "P2_13", "property": "point defect", "of": {"defect": "Ir vacancy"}, "method": {"name": "HSE06 supercell at one k-point, with the atoms held where r²SCAN left them after a search in PBEsol, and corrected for its size", "program": "VASP 6.6.1, with our DFT code for the band gap and the permittivities, and pydefect 0.10.1 for the correction"}, "notes": ["Each charge's spin was chosen at a k-point that splits degenerate levels, and in PBEsol unless another came close there, so a higher one may be the true one.", "The remaining notes are on the crystal's structure and ground state.", "The gap in r²SCAN is typically 20 to 30% too narrow, by our tests."], "caution": "Some of these results are doubtful; see the notes after them.", "structure": {"cell": {"a": 5.667}, "sites": [["Ir", "4a", 0.2562, 0.2562, 0.2562], ["P", "4a", 0.8616, 0.8616, 0.8616], ["S", "4a", 0.64, 0.64, 0.64]], "relaxed_in": "r²SCAN", "starting_structure": "a calculated one from the Materials Project"}, "values": {"host_band_gap_eV": 2.71, "stable_charges": [3, 2, 1, 0, -1, -2, -3], "further_charges_may_be_stable": true, "transition_levels": [{"charges": "+3/+2", "above_valence_band_eV": 0.54, "below_conduction_band_eV": 2.17}, {"charges": "+2/+1", "above_valence_band_eV": 0.67, "below_conduction_band_eV": 2.04}, {"charges": "+1/0", "above_valence_band_eV": 0.83, "below_conduction_band_eV": 1.89}, {"charges": "0/-1", "above_valence_band_eV": 1.43, "below_conduction_band_eV": 1.28}, {"charges": "-1/-2", "above_valence_band_eV": 1.77, "below_conduction_band_eV": 0.94}, {"charges": "-2/-3", "above_valence_band_eV": 2.02, "below_conduction_band_eV": 0.69}]}, "ground_state": {"method": "r²SCAN", "program": "our DFT code", "energy_above_hull_meV_per_atom": 14, "magnetic_order": "none"}, "notes_on_the_results": {"notes": ["Charges from +3 to −3 were calculated, in a supercell of 48 atoms whose images lie 9.8 Å apart. There, at one mean-value k-point, away from Γ, VASP relaxed 22 defect structures with PBEsol, and then, with r²SCAN, the best at each charge that the defect held. A relaxation stops, often at its first step in the second functional, once it is predicted to gain under 4 meV more in the first or 8 meV in the second, and that gain is counted. One that runs out of steps may have up to 50 meV left. The size correction (after Kumagai and Oba) uses a static permittivity of 15.6.", "VASP then ran HSE06 on seven of the defect's structures and on the perfect cell, with the atoms held. Those are the states that were stable in r²SCAN or might become so, and the hybrid hasn't tested any other charge. The valence-band top is the perfect cell's highest level, moved by r²SCAN's step from its k-point to the true top, and the gap of 2.7 eV is HSE06's by our DFT code. These values leave out spin–orbit coupling, which narrows the ground state's gap by 0.06 eV.", "As the Fermi level rises through the gap, the defect's charge goes from +3 to +2, then +1, then 0, then −1, then −2, then −3. (+3/+2) lies 0.54 eV above the valence-band top and 2.17 eV below the conduction-band bottom. (+2/+1) lies 0.67 eV above the valence-band top and 2.04 eV below the conduction-band bottom. (+1/0) lies 0.83 eV above the valence-band top and 1.89 eV below the conduction-band bottom. (0/−1) lies 1.43 eV above the valence-band top and 1.28 eV below the conduction-band bottom. (−1/−2) lies 1.77 eV above the valence-band top and 0.94 eV below the conduction-band bottom. (−2/−3) lies 2.02 eV above the valence-band top and 0.69 eV below the conduction-band bottom.", "Counting from the valence-band top, the study from r²SCAN's energies, in the same gap, has (+3/+2) at 0.52 eV; (+2/+1) at 0.71 eV; (+1/0) at 0.89 eV; (0/−1) at 1.45 eV; (−1/−2) at 1.82 eV; (−2/−3) at 2.09 eV.", "At a charge of +1, with two unpaired electrons and 45% of the atoms' spin on two P, its 3 nearest P (at first 2.34 Å away) move about 0.2 Å outwards, and its 3 nearest S (at first 2.41 Å away) move by under 0.05 Å on average. At a charge of 0, with one unpaired electron and 52% of the atoms' spin on three P, its 3 nearest P (at first 2.34 Å away) move about 0.15 Å outwards, and its 3 nearest S (at first 2.41 Å away) move by under 0.05 Å on average. At a charge of +2, with one unpaired electron and 42% of the atoms' spin on one P, its 3 nearest P (at first 2.34 Å away) move by 0.2 to 0.4 Å outwards, and its 3 nearest S (at first 2.41 Å away) move by under 0.05 Å on average. At a charge of −1, with two unpaired electrons and 46% of the atoms' spin on three P, its 3 nearest P (at first 2.34 Å away) move about 0.05 Å outwards, and its 3 nearest S (at first 2.41 Å away) move by under 0.05 Å on average. At a charge of +3, its 3 nearest P (at first 2.34 Å away) move about 0.4 Å outwards, and its 3 nearest S (at first 2.41 Å away) move about 0.05 Å inwards.", "The study in r²SCAN has these doubts, which the hybrid hasn't tested. Two or more of the vacancy's holes can bond the anions around it in many ways, and the search began from few of those. In our tests on cations' vacancies a wider one lowered some states by over 1 eV, and changed the stable charges of 25 of 38, mostly by adding a positive one low in the gap. So at the charges that hold that many holes the energy may be too high, and a stable charge or a level may be missing or wrong.", "In r²SCAN another spin lay about as low at a charge of +1 and 0. The hybrid wasn't run with that spin, so such a charge may be more stable than it seems here.", "The charges +2 and +1 are stable by 0.08 eV at most, which is within this method's error, so they may not all be stable. In such a compound of Ir, HSE06's gap may be too wide as well as too narrow, and the levels' depths err with it.", "The remaining notes are on the crystal's structure and ground state.", "The crystal lies 14 meV per atom above another structure of this formula, one built by analogy with a form of IrSbS, in space group Pca2_1."], "on_the_method": {"known_error": "This sort of defect wasn't checked systematically, but donors' levels deeper than 0.1 eV were 0.3 eV from measured ones on average, and anion vacancies' 0.5 eV."}}, "run_times": {"this_property": ["Our DFT code, r²SCAN single point (12 atoms, 54 k-points): 9 s on 4 vCPUs (Intel Xeon).", "Our DFT code, HSE06 single point with band energies (12 atoms, 54 k-points, bands at 5 k-points): 49 s on 16 vCPUs (AMD EPYC).", "Our DFT code, r²SCAN single point with band energies (12 atoms, 5×5×5 k-mesh, bands at 4 k-points): 8 s on 4 vCPUs (Intel Xeon).", "Our DFT code, r²SCAN DFPT Γ-point phonons, permittivity and Born charges with their ground state (12 atoms, 5×5×5 k-mesh, further k-points of its own for the field's response): 25 s on 16 vCPUs (AMD EPYC).", "pydefect, finite-size charge corrections, 32 runs: 1 to 2 s each on 4 vCPUs, summing to 62 s.", "Its runs, timed or not, include those on the perfect crystal, and the semilocal search for the defect's structures."]}}